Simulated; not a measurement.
{"formula": "Na2(H2SeO3)(SeO4)·H2O", "space_group": "Cmc2_1", "property": "dielectric response", "method": {"name": "r²SCAN perturbation theory, at 0 K", "program": "dft", "known_error": "In our tests against measurements, in r²SCAN, electronic permittivities of main-group and closed-shell compounds were typically 4% too high (65 crystals), but no tested crystal was molecular or hydrogen-bonded."}, "notes": ["Harmonic stretches of bonds to H lie several per cent above the real ones.", "The indices and the reflectance, at normal incidence, hold well below the gap and above the vibrations, and the polarisability is by Clausius and Mossotti's relation. A single permittivity is a mean over directions, and the single index and the reflectance follow from the mean electronic permittivity. The principal indices are listed lowest first, and the birefringence is their spread.", "Tensors have x along a and y in the plane of a and b, and a Born tensor is that of the atom at its site's listed position, with a row for each direction of the field. An element's sites are numbered in the structure's order.", "The listed frequencies are harmonic, at Γ and transverse, with each degenerate set given once, and a negative one is imaginary. Stability away from Γ wasn't calculated.", "The remaining notes are on the crystal's structure and ground state.", "The gap in r²SCAN is typically 20 to 30% too narrow, by our tests."], "structure": {"cell": {"a": 6.867, "b": 11.119, "c": 9.559}, "sites": [["Na", "8b", 0.2377, 0.1709, 0], ["H", "4a", 0, 0.1733, 0.244], ["H", "4a", 0, 0.3087, 0.2227], ["H", "8b", 0.231, 0.4173, 0.9798], ["Se", "4a", 0, 0.093, 0.6762], ["Se", "4a", 0, 0.4401, 0.8051], ["O", "4a", 0, 0.0988, 0.8466], ["O", "4a", 0, 0.2282, 0.6067], ["O", "4a", 0, 0.2332, 0.1709], ["O", "4a", 0, 0.4243, 0.3763], ["O", "8b", 0.1966, 0.0198, 0.6215], ["O", "8b", 0.1943, 0.3692, 0.8941]], "relaxed_in": "r²SCAN", "starting_structure": "a calculated one from the Materials Project"}, "values": {"static_permittivity": null, "electronic_permittivity": 2.57, "ionic_permittivity": null, "refractive_index": 1.6, "principal_refractive_indices": [1.585, 1.595, 1.628], "birefringence": 0.044, "reflectance_below_the_gap": 0.054, "electronic_polarisability_Å3_per_formula_unit": 15.0, "static_permittivity_tensor": null, "electronic_permittivity_tensor": [[2.65, 0, 0], [0, 2.54, 0], [0, 0, 2.51]], "born_charges_e": [{"site": "Na", "mean": 1.16, "tensor": [[1.04, -0.01, 0.03], [-0.01, 1.26, 0.05], [0.13, 0.03, 1.17]]}, {"site": "H1", "mean": 0.44, "tensor": [[0.53, 0, 0], [0, 0.5, 0], [0, 0.02, 0.29]]}, {"site": "H2", "mean": 0.56, "tensor": [[0.44, 0, 0], [0, 0.78, 0.34], [0, 0.25, 0.47]]}, {"site": "H3", "mean": 0.73, "tensor": [[0.58, 0.56, 0.85], [0.13, 0.24, 0.07], [0.42, 0.51, 1.39]]}, {"site": "Se1", "mean": 3.26, "tensor": [[3.76, 0, 0], [0, 3.18, 0.07], [0, 0.29, 2.84]]}, {"site": "Se2", "mean": 2.74, "tensor": [[3.4, 0, 0], [0, 2.76, -0.22], [0, -0.45, 2.06]]}, {"site": "O1", "mean": -1.28, "tensor": [[-1.05, 0, 0], [0, -0.95, -0.06], [0, -0.16, -1.86]]}, {"site": "O2", "mean": -1.41, "tensor": [[-1.1, 0, 0], [0, -2.0, 0.24], [0, 0.18, -1.13]]}, {"site": "O3", "mean": -0.93, "tensor": [[-0.92, 0, 0], [0, -1.14, -0.15], [0, -0.15, -0.73]]}, {"site": "O4", "mean": -1.33, "tensor": [[-0.98, 0, 0], [0, -1.97, 0.46], [0, -0.14, -1.03]]}, {"site": "O5", "mean": -1.57, "tensor": [[-2.03, 0.37, 0.55], [0.44, -1.18, -0.09], [0.31, 0.05, -1.49]]}, {"site": "O6", "mean": -1.35, "tensor": [[-1.63, 0.09, -1.12], [0.35, -0.9, 0.35], [-0.48, -0.11, -1.53]]}], "infrared_active_frequencies_cm-1": [-73, 78, 85, 87, 94, 107, 109, 118, 119, 134, 136, 138, 150, 150, 164, 168, 175, 185, 188, 189, 190, 216, 220, 227, 227, 230, 233, 252, 254, 302, 311, 312, 327, 327, 366, 383, 388, 391, 391, 400, 426, 443, 446, 482, 500, 619, 654, 680, 683, 783, 807, 817, 818, 835, 835, 854, 860, 867, 876, 909, 931, 1298, 1325, 1336, 1677, 1682, 2832, 2883, 2963, 3571, 3574, 3774, 3774], "permittivity_that_each_adds": null, "other_optical_frequencies_cm-1": [-81, 89, 101, 112, 132, 149, 182, 185, 202, 248, 304, 347, 398, 422, 614, 662, 779, 819, 1301, 2835], "highest_polar_longitudinal_frequency_cm-1": 3777}, "ground_state": {"method": "r²SCAN", "program": "dft", "energy_above_hull_meV_per_atom": 0, "magnetic_order": "none"}, "notes_on_the_results": {"notes": ["The static permittivity is too unsure to count as a result. A vibration at Γ is imaginary, at 81i cm⁻¹, so in r²SCAN the crystal would distort, unless zero-point motion or heat holds it. The ions' response holds only at a minimum. Moving the atoms along the vibration at 81i cm⁻¹ would lower the space group to P2_1. From the electrons and the real vibrations alone, the static permittivity would be 6.97 along a, 4.99 along b and 5.95 along c, with a mean of 5.97. That leaves out a polar vibration that came out imaginary or at zero, so a real crystal's value may be far higher for a field along that vibration's dipole.", "The lowest optical vibration's kinetic energy is 55% O, 28% H and 15% Na, and the highest one's 94% H.", "By site, the lowest vibration's kinetic energy is 29% O6, 27% H1, 18% O3 and 15% Na."]}, "run_times": {"this_property": ["r²SCAN DFPT Γ-point phonons, permittivity and Born charges with their ground state (32 atoms, 24 k-points, further k-points of its own for the field's response): 57 s on 16 vCPUs (AMD EPYC)."]}}